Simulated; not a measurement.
{"formula": "ZrFeAl", "space_group": "Amm2", "property": "electric field gradients and quadrupole couplings", "method": {"name": "r²SCAN", "program": "dft", "known_error": "In our tests on 74 crystals, none a known magnet or with a U, 83 quadrupole couplings lay typically 10% from the measured ones, but small ones can be far off, and in four salts with nearly degenerate d orbitals Fe's Mössbauer splittings were mostly 1.6 to 3 times too large."}, "notes": ["The gradients are for atoms at rest. Vzz is the tensor's principal value of largest size. A coupling is the size of eQVzz/h, for the isotope's tabulated quadrupole moment Q (Stone, IAEA, INDC(NDS)-0833, 2021). A site's number counts its element's sites in the structure's order.", "The gradients are those of the magnetic state, whose order, uneven filling of the orbitals or slight distortion can give a site a gradient or an asymmetry that the structure's symmetry forbids. Where it makes a site's atoms differ, the largest is given. An NQR line leaves out the hyperfine field of that order, which would split it.", "The remaining notes are on the crystal's structure and ground state.", "r²SCAN puts the magnetic metals Cr, Fe and Co too low in energy beside many of their compounds, so one that has been made can seem unstable, most of all where that element is among its competing phases.", "r²SCAN can give a metal moments that are too large, or that the real one lacks, and can choose the wrong order."], "caution": "Some of these results are doubtful; see the notes after them.", "values": {"sites": {"Zr1": {"Vzz_1e21_V_per_m2": -2.67, "asymmetry": 0.91, "isotope": "91Zr", "quadrupole_coupling_size_MHz": 11.3, "highest_NQR_line_MHz": 3.05}, "Zr2": {"Vzz_1e21_V_per_m2": 4.21, "asymmetry": 0.41, "isotope": "91Zr", "quadrupole_coupling_size_MHz": 17.9, "highest_NQR_line_MHz": 5.21}, "Fe1": {"Vzz_1e21_V_per_m2": -4.84, "asymmetry": 0.2}, "Fe2": {"Vzz_1e21_V_per_m2": 2.28, "asymmetry": 0.01}, "Fe3": {"Vzz_1e21_V_per_m2": -4.28, "asymmetry": 0.15}, "Al1": {"Vzz_1e21_V_per_m2": -0.98, "asymmetry": 0.37, "Vzz_axis": "at 75° to its shortest bond (to Fe)", "isotope": "27Al", "quadrupole_coupling_size_MHz": 3.47, "highest_NQR_line_MHz": 1.01}, "Al2": {"Vzz_1e21_V_per_m2": -1.45, "asymmetry": 0.05, "Vzz_axis": "at 24° to its shortest bond (to Fe)", "isotope": "27Al", "quadrupole_coupling_size_MHz": 5.13, "highest_NQR_line_MHz": 1.54}}}, "structure": {"cell": {"a": 8.466, "b": 5.165, "c": 8.872}, "sites": [["Zr", "4c", 0.1802, 0, 0], ["Zr", "4c", 0.3055, 0, 0.3339], ["Fe", "2a", 0, 0, 0.4983], ["Fe", "2b", 0.5, 0, 0.834], ["Fe", "4d", 0, 0.2403, 0.2557], ["Al", "4c", 0.2419, 0, 0.6733], ["Al", "4e", 0.5, 0.2451, 0.078]], "relaxed_in": "r²SCAN", "starting_structure": "a calculated one from the Materials Project"}, "ground_state": {"method": "r²SCAN", "program": "dft", "energy_above_hull_meV_per_atom": 9, "magnetic_order": "ferrimagnetic", "kind_of_order_is_decided_in_this_method": false}, "notes_on_the_results": {"notes": ["By Löwdin's projections, Al1's p orbital along the axis of Vzz holds 0.97 electrons, and the two across it 0.86 each on average; Al2's p orbital along the axis of Vzz holds 0.97 electrons, and the two across it 0.80 each on average. These counts move charge from anions to cations, so they compare only between sites with like neighbours, and to about 0.03 electron. In our tests an imbalance of under 0.2 electron followed the gradient poorly.", "At Zr1, Zr2, Fe1, Fe2 and Fe3, a coarser mesh of k-points may change the gradient by up to a quarter, or by 0.04 × 10²¹ V/m² where it is small.", "Where the asymmetry is near 1, Vzz's sign and axis say little.", "The remaining notes are on the crystal's structure and ground state.", "The magnetic order is undecided, since the lowest states are too close to rank with confidence."]}, "run_times": {"this_property": ["r²SCAN single point with electric field gradients, 2 runs (12 atoms, spin-polarised): 81 s (500 k-points) and 91 s (1,080 k-points) on 16 vCPUs.", "r²SCAN single point (12 atoms, 512 k-points, spin-polarised): 82 s on 16 vCPUs (Intel Xeon).", "Together these used 68 vCPU-minutes."]}}